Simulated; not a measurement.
{"formula": "Ge", "space_group": "Fd-3m", "property": "point defect", "of": {"defect": "Mg on Ge's site"}, "method": {"name": "r²SCAN supercell at one k-point, searched from several starting structures in PBEsol, corrected for its size, and set against HSE06's band edges, with the energies of the states that are stable or nearly so from a larger supercell of 128 atoms", "program": "VASP 6.6.1, with our DFT code for the band edges and the permittivity, and pydefect 0.10.1 for the correction", "known_error": "This sort of defect wasn't checked systematically, but donors' levels deeper than 0.1 eV were 0.4 eV from measured ones on average, and anion vacancies' 0.6 eV; formation energies were 0.5 eV off for Schottky and Frenkel pairs, nearly all in halides, and a like calculation of neutral oxygen vacancies was 0.8 eV off; those tests had no larger supercell. This method failed a later check on impurities in Ge, which was that check's only host with a gap under 1 eV. It missed 7 of 21 measured levels, and we allowed at most a fifth. With each missed one put at a band edge, it was off by 24% of the gap on average, and a guess of mid-gap by 23%. That leaves out 9 more, which it hadn't settled or hadn't been run for."}, "caution": "Some of these results are doubtful; see the notes after them.", "values": {"host_band_gap_eV": 0.77, "stable_charges": [0, -1, -2], "further_charges_may_be_stable": true, "transition_levels": [{"charges": "0/-1", "above_valence_band_eV": 0.14, "below_conduction_band_eV": 0.62, "kind": "probably a shallow acceptor"}, {"charges": "-1/-2", "above_valence_band_eV": 0.32, "below_conduction_band_eV": 0.45}], "formation_energy_with_fermi_level_at_valence_band_top_eV": {"0": 2.1, "-1": 2.24, "-2": 2.56}, "formation_energy_with_fermi_level_in_mid_gap_eV": 1.79, "growth_for_these_energies": {"favours_the_defect": "most", "chemical_potentials_from_elements_at_0_K_eV": {"Mg": -0.53, "Ge": 0.0}, "in_equilibrium_with": ["elemental Ge", "solid Mg₂Ge from the Materials Project"]}, "unpaired_electrons": {"0": 0, "-1": 1, "-2": 0}}, "measured": ["Measured on Ge (Fd-3m): defect level above the valence band 35.83 meV, or 0.03583 eV (for Mg, neutral acceptor, ground state, derived from excitation line positions, infrared excitation spectrum).", "Measured on Ge (Fd-3m): defect level above the valence band 0.03585 eV (for Mg, neutral double acceptor, optical absorption and/or photoconductivity).", "Measured on Ge (Fd-3m): defect level above the valence band 35.85 meV (for Mg, neutral double acceptor, optical absorption and/or photoconductivity).", "Measured on Ge (Fd-3m): defect level above the valence band 35.83 meV (for Mg, neutral acceptor, ground state, derived from excitation line positions, infrared excitation spectrum)."], "structure": {"origin_choice": 2, "cell": {"a": 5.673}, "sites": [["Ge", "8a", 0.125, 0.125, 0.125]], "relaxed_in": "r²SCAN", "starting_structure": "a measured one from the Crystallography Open Database"}, "ground_state": {"method": "r²SCAN", "program": "our DFT code", "energy_above_hull_meV_per_atom": 0, "magnetic_order": "none"}, "notes_on_the_results": {"notes": ["Charges from 0 to −2 were calculated, in a supercell of 54 atoms whose images lie 12.0 Å apart. There, at one mean-value k-point, away from Γ, VASP relaxed ten defect structures with PBEsol, and then, with r²SCAN, the best at each charge that the defect held. A relaxation stops, often at its first step in the second functional, once it is predicted to gain under 4 meV more in the first or 8 meV in the second, and that gain is counted. One that runs out of steps may have up to 50 meV left. The size correction (after Kumagai and Oba) uses a static permittivity of 17.5. Across a direct gap of only 0.37 eV that permittivity may be too large, and so the correction too small.", "Aligned by the mean electrostatic potential, HSE06's valence-band top lies 0.12 eV below r²SCAN's, and its conduction-band bottom 0.24 eV above r²SCAN's, whose gap is 0.41 eV with the supercell's settings. Unless it is said below, a deep level stays put while those edges move, so its depth changes by that edge's shift.", "With r²SCAN, VASP also relaxed the states that are stable or nearly so in a larger supercell, of 128 atoms whose images lie 16.0 Å apart, and corrected them likewise. That changed their energies by +0.07 eV at 0, +0.01 eV at −1 and −0.08 eV at −2. The results include those changes, while the structures, the relaxation that follows a capture and any other state's energy are the first cell's. Counting from the valence-band top, the first cell alone gave (0/−1) at 0.20 eV; (−1/−2) at 0.41 eV.", "At a charge of 0 and −1 the hole has a wide orbital made of the band's own states, so that hole's energy is counted from the valence-band top, and moves with it from r²SCAN to HSE06.", "At a charge of −2, it has 4 Ge at 2.46 Å, where Ge had 4 Ge at 2.46 Å. At a charge of −1, with one unpaired electron and 32% of the atoms' spin on two Ge, it has 4 Ge at 2.50 Å, where Ge had 4 Ge at 2.46 Å. At a charge of 0, it has 4 Ge at 2.49 to 2.56 Å, where Ge had 4 Ge at 2.46 Å.", "These energies put the crystal 1 meV per atom above its competing phases of other formulas, which is within the functional's error, so it is taken as level with them, which narrows the chemical potentials' range or fixes them.", "The following capture's numbers are only for information, and aren't settled, since a carrier has a wide orbital, which so small a cell confines. At a charge of −1 the defect can capture an electron from the conduction-band bottom, which frees 0.45 eV. The atoms then move, by 2.1 amu^½ Å in mass-weighted distance, and give 0.14 eV to phonons, so the emission peaks at 0.31 eV. Of that relaxation, 0.02 eV is the correction for the cell's size, mostly for the ions' polarisation beyond it. The motion and its forces are only those within the cell. By the forces that set off that motion, the phonons' mean energy is 27 meV, and so the Huang–Rhys factor is 5.0. That makes the band 0.14 eV wide at half its height in the cold, and 0.21 eV at 300 K. The two states' parabolas cross 0.18 eV up, which is the classical barrier to capture without light. Any error in HSE06's gap passes into these energies.", "No run was made at a positive charge, since the search stops where PBEsol shows no level of the defect's own for more holes, so such a state isn't ruled out.", "The level (0/−1) is probably shallow, since nearly all of its depth is the correction for the cell's size. The charge −1 is stable by only 0.09 eV, which is within this method's error, so it may not be stable at all. Only the nearest neighbours are listed, so longer bonds may be left out.", "The functionals r²SCAN, HSE06 and DD-RSH-CAM agree that this defect can turn negative (an acceptor level), and that it is stable at a charge of 0, −1 and −2. A level counts here however deep it is, and needn't dope the crystal. Further charges may be stable in each. No level has a value in two of them. These results aren't independent: each hybrid starts from r²SCAN's structures and spins and tries no other charge, and r²SCAN takes HSE06's band edges.", "Across a series of dopants on Ge's site in this crystal, r²SCAN, HSE06 and DD-RSH-CAM mostly agree on the trend of the levels that all three give as values. Among 17 dopants, 51 pairs of those levels have the same charges and lie at least 5% of the gap apart in some functional, and all three put 48 of these pairs in the same order. That leaves out any level that one of them doesn't settle, on which they may agree less. On whether a dopant can turn positive, negative, both or neither anywhere in the gap, they agree for 21 of the 24 whose stable charges all three give.", "The remaining notes are on the crystal's structure and ground state.", "In r²SCAN, a gap as narrow as this crystal's is often half the real one, or less."]}, "run_times": {"this_property": ["Our DFT code, r²SCAN single point (2 atoms, 6×6×6 k-mesh): 4 s on 4 vCPUs (Intel Xeon).", "Our DFT code, HSE06 single point with band energies (2 atoms, 7×7×7 k-mesh, bands at 3 k-points): 10 s on 16 vCPUs (AMD EPYC).", "Our DFT code, r²SCAN single point with band energies (2 atoms, 7×7×7 k-mesh, bands at 4 k-points): 5 s on 4 vCPUs (Intel Xeon).", "Our DFT code, r²SCAN DFPT Γ-point phonons, permittivity and Born charges with their ground state (2 atoms, 9×9×9 k-mesh, further k-points of its own for the field's response): 20 s on 4 vCPUs (Intel Xeon).", "pydefect, finite-size charge corrections, 12 runs: 1 to 2 s each on 4 vCPUs, summing to 20 s.", "Its runs, timed or not, include those on the perfect crystal, and any on an element, but not those behind its hull of competing phases."]}}